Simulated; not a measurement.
{"formula": "Zr2FeGe", "space_group": "P2_1/m", "property": "magnetocrystalline anisotropy and orbital moments", "method": {"name": "r²SCAN with spin–orbit coupling, in the projected form, by second variation, summed by tetrahedra", "program": "dft", "known_error": "On 20 ferromagnetic metals in our tests, given their measured structures and orders, it had the measured easy direction for 16 and the anisotropy constant within a factor of two for 10, but another order can reverse its sign. r²SCAN has no unique form for spins that can tilt. On 60 random magnets with small cells, in the DFT code but with smearing, older PAW data and coarser k-meshes, the spin–orbit part in its multicollinear form, which we trust less, differed from the projected form's by a median of 21%, and had the other sign for 6. In the projected form, second variation came within 10% of self-consistent runs for 56 of the 58 of those that had both."}, "notes": ["The anisotropy is for 0 K, and includes the dipolar energy. We haven't tested the orbital moments against measurements.", "An element's sites are numbered as they come in the structure.", "The remaining notes are on the crystal's structure and ground state.", "r²SCAN puts the magnetic metals Cr, Fe and Co too low in energy beside many of their compounds, so one that has been made can seem unstable, most of all where that element is among its competing phases.", "r²SCAN can give a metal moments that are too large, or that the real one lacks, and can choose the wrong order."], "values": {"anisotropy_constant_MJ_per_m3": 0.85, "anisotropy_energy_meV_per_magnetic_atom": 0.39, "easy_axis": "[1 0 0.31]", "hard_axis": "[−0.10 0 1]", "direction_is_clear_of_the_k_point_error": true, "orbital_moments_μB": {"spins along [1 0 0.31]": {"Zr1": -0.007, "Zr2": -0.013, "Fe": 0.054}, "spins along b": {"Zr1": 0.004, "Zr2": -0.009, "Fe": 0.05}}}, "structure": {"cell": {"a": 5.481, "b": 3.973, "c": 7.102, "beta": 109.35}, "sites": [["Zr", "2e", 0.2052, 0.25, 0.4381], ["Zr", "2e", 0.2108, 0.25, 0.914], ["Fe", "2e", 0.6594, 0.25, 0.286], ["Ge", "2e", 0.6539, 0.25, 0.7896]], "relaxed_in": "r²SCAN", "starting_structure": "a guess, made by putting other elements into a known structure and scaling its cell"}, "ground_state": {"method": "r²SCAN", "program": "dft", "energy_above_hull_meV_per_atom": 150, "magnetic_order": "antiferromagnetic"}, "notes_on_the_results": {"notes": ["In the calculated order, spins are parallel out to 3.97 Å, and opposed in all of the Fe–Fe pairs at 4.34 Å and in all at 4.43 Å. The real crystal's pattern can be another.", "Spin–orbit coupling is added to the collinear state by second variation. In r²SCAN the spin moments within atomic spheres are Zr2 ±0.19, Fe ±2.29 μB.", "The easiest direction is [1 0 0.31]. Spins along b cost 0.389 meV per magnetic atom more, and along [−0.10 0 1], the hardest, 0.427. The barrier between the first two is K = 0.85 MJ/m³, to within about 0.04 from the k-points and how they are summed.", "In meV per magnetic atom, the energy along b less that along [1 0 0.31] is made of +0.384 from spin–orbit coupling in second variation with smearing, +0.006 from removing the smearing and −0.001 from the dipolar fields between the atoms (without a sample's shape). Half the change in each element's spin–orbit energy is Zr +0.135, Fe +0.233, Ge +0.012. That splits what two elements cause together equally between them, and would add up to the first part if second order were exact.", "Orbital moments are means over a site's atoms, projected on orthogonalised (Löwdin) atomic orbitals, in second variation, and positive where parallel to the atom's spin.", "The dipolar part is summed over the spin density of the run without spin–orbit coupling. It leaves out each atom's field on itself, taking an atom to be all the points that lie nearest to it. With touching spheres as the atoms, it would be −0.002 meV per magnetic atom, in place of −0.001.", "In its projected form, r²SCAN sees the spin density only along the direction that is being tested, so a tilt of the spins away from that direction has no exchange field.", "The finest k-mesh has 2,304 points. The directions' energies are summed on it by tetrahedra, which have no smearing but converge more slowly with the k-mesh. The density, the spin and orbital moments and the elements' shares have a Gaussian smearing of 0.1 eV. The PAW data and the cutoff, of 561 eV, are the defaults of the DFT code."]}, "run_times": {"this_property": ["r²SCAN single point (8 atoms, 288 k-points, spin-polarised): 58 s on 4 vCPUs (Intel Xeon).", "NumPy and SciPy, dipolar sum over the spin density: 4 s on 4 vCPUs (Intel Xeon).", "r²SCAN single point with force-theorem magnetic anisotropy, continued from the converged state (8 atoms, 288 k-points, 2,304-point k-mesh for the non-self-consistent bands, spin-polarised): 9.4 min on 4 vCPUs (Intel Xeon).", "Together these used 42 vCPU-minutes."]}}